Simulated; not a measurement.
{"material": "amorphous Fe₆₀Ti₁₉B₁₄Si₇", "nominal_atomic_percent": {"B": 14.0, "Fe": 60.0, "Si": 7.0, "Ti": 19.0}, "how_its_cells_were_made": "The learned potential PET-OMat-S 1.0 cooled 4 melts of about 100 atoms (starting temperature 2400 to 2800 K) at 67 to 78 K/ps, with its pressure corrected to DFT's, to 45% of their starting temperature, and then to 300 K in a few ps. VASP, in r²SCAN at one k-point, with collinear spin from a ferromagnetic start, then relaxed each glass's atoms and volume at 0 K. So fast a quench leaves more disorder than a real glass has, and the composition may really crystallise or unmix.", "cell": "Number 1 of 4. One cell's values scatter about the glass's.", "atoms_in_the_cell": {"B": 14, "Fe": 60, "Si": 7, "Ti": 19}, "structure": {"method": "A learned potential's quench, relaxed in r²SCAN by VASP.", "cubic_cell_side_angstrom": 10.553, "positions_angstrom": {"B": [[4.43, 2.3, 0.86], [2.31, 5.16, 10.47], [8.52, 3.07, 7.47], [9.47, 4.03, 6.37], [0.6, 2.29, 9.13], [3.25, 3.45, 7.2], [9.09, 5.5, 9.48], [5.61, 5.49, 10.11], [8.85, 2.69, 1.09], [1.56, 1.82, 1.66], [9.34, 10.53, 9.86], [5.56, 3.91, 4.71], [2.96, 8.94, 6.4], [3.1, 4.88, 2.93]], "Fe": [[4.66, 0.38, 10.51], [8.36, 0.59, 1.15], [5.12, 3.88, 6.8], [0.52, 0.25, 8.61], [10.02, 4.18, 8.38], [3.41, 1.13, 2.28], [2.94, 5.52, 7.52], [4.5, 3.23, 2.99], [4.5, 1.81, 8.06], [9.64, 4.52, 2.45], [4.2, 0.09, 6.28], [10.23, 9.41, 1.29], [1.48, 3.91, 6.18], [8.2, 5.61, 7.22], [3.95, 5.73, 1.13], [6.86, 1.73, 7.55], [1.94, 10.22, 0.79], [1.34, 5.62, 4.17], [5.6, 8.67, 9.78], [5.43, 6.02, 8.0], [5.81, 1.28, 2.25], [5.32, 8.53, 5.6], [1.78, 7.83, 7.79], [1.44, 0.18, 3.36], [7.34, 6.49, 9.54], [1.4, 8.2, 2.64], [1.79, 3.89, 8.75], [6.01, 1.9, 4.91], [1.63, 10.42, 6.31], [3.42, 7.01, 3.13], [7.67, 0.02, 3.53], [7.24, 3.78, 5.96], [0.81, 1.69, 5.13], [5.98, 8.08, 3.38], [9.8, 10.47, 5.48], [9.48, 7.19, 8.42], [1.4, 5.64, 1.83], [10.38, 2.1, 7.16], [8.7, 10.43, 7.68], [3.18, 9.34, 4.28], [5.68, 4.05, 1.08], [5.28, 5.53, 3.26], [8.79, 5.28, 4.84], [0.83, 6.07, 9.38], [2.15, 1.76, 7.6], [0.31, 8.76, 9.65], [0.06, 1.19, 0.34], [1.1, 8.34, 5.09], [4.38, 8.1, 7.63], [3.54, 4.56, 4.99], [6.93, 10.34, 5.88], [7.21, 0.1, 9.55], [2.85, 3.57, 1.22], [8.21, 8.46, 2.32], [1.77, 3.18, 3.28], [2.48, 1.72, 10.22], [1.94, 7.52, 0.48], [8.07, 4.52, 0.51], [8.97, 2.09, 9.38], [10.03, 6.92, 3.47]], "Si": [[10.35, 8.84, 7.07], [7.73, 6.2, 3.01], [5.18, 10.42, 3.99], [6.45, 9.73, 1.31], [9.98, 9.39, 3.54], [10.35, 3.68, 4.46], [5.58, 10.2, 8.03]], "Ti": [[3.27, 6.87, 5.59], [8.42, 8.09, 5.19], [9.73, 6.67, 0.86], [7.36, 3.42, 3.02], [7.1, 8.11, 7.65], [6.67, 2.13, 0.11], [0.24, 6.14, 6.45], [6.25, 6.06, 5.45], [3.02, 9.92, 8.87], [4.16, 3.88, 9.52], [3.37, 1.98, 5.12], [3.96, 8.97, 1.55], [6.19, 7.02, 1.13], [8.24, 8.61, 10.27], [3.75, 6.94, 9.6], [0.36, 3.69, 0.45], [8.55, 1.9, 5.39], [6.97, 4.09, 8.79], [9.98, 1.63, 2.82]]}}, "density": {"method": "The volume that VASP's r²SCAN gave after the learned potential's quench.", "known_error": "Against 31 measured amorphous metals it was 3% high on average, and its root-mean-square error in a change was 9%.", "g_per_cm3": 6.51}}